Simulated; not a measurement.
{"formula": "Ba2Mg6AgGa", "space_group": "R-3m", "property": "plasma frequency and Fermi velocity", "method": {"name": "r²SCAN", "program": "The DFT code and BoltzTraP2 26.3.1", "known_error": "In our tests on 28 metals, its plasma frequencies missed the measured ones by 13% in the median and were mostly too high, most of all in the magnets Fe and FeSn, at 1.7 and 2.6 times the measured."}, "notes": ["BoltzTraP2 interpolated the bands from 231 irreducible k-points. The sums over the Fermi surface are at 300 K, without spin–orbit coupling. The plasma frequency is Drude's, unscreened. All electrons are taken to have one mean free path λ, which isn't calculated. Correlations that make electrons heavier are left out."], "values": {"plasma_frequency_eV": 2.7, "rms_fermi_velocity_1e5_m_per_s": 4.08, "resistivity_times_mean_free_path_1e-16_ohm_m2": 28.6, "lowest_plasma_frequency_eV": 2.01, "highest_plasma_frequency_eV": 2.98, "resistivity_times_mean_free_path_along_best_axis_1e-16_ohm_m2": 23.9, "resistivity_times_mean_free_path_along_worst_axis_1e-16_ohm_m2": 47.8}, "structure": {"cell": {"a": 7.288, "c": 18.984}, "sites": [["Ba", "6c", 0, 0, 0.2122], ["Mg", "18h", 0.1402, 0.8598, 0.6126], ["Ag", "3a", 0, 0, 0], ["Ga", "3b", 0, 0, 0.5]], "relaxed_in": "r²SCAN", "starting_structure": "a calculated one from the Alexandria database"}, "ground_state": {"method": "r²SCAN", "program": "dft", "energy_above_hull_meV_per_atom": 68, "magnetic_order": "none"}, "notes_on_the_results": {"notes": ["The plasma frequency is 2.98 eV in the ab plane and 2.01 along c, with a root mean square of 2.70. On their own k-mesh, these sums have 0.49 states per eV and atom at the Fermi level.", "The resistivity times λ is 23.9 × 10⁻¹⁶ Ω m² in the ab plane and 47.8 along c, with a harmonic mean of 28.6."]}, "run_times": {"this_property": ["r²SCAN single point with band energies (10 atoms, 196 k-points, bands at 40 k-points): 26 s on 4 vCPUs (Intel Xeon).", "r²SCAN single point with band energies, 4 runs (10 atoms, 196 k-points): from 8 s (bands at 85 k-points) to 42 s (bands at 320 k-points) on 16 vCPUs, summing to 89 s.", "BoltzTraP2, band interpolation and Boltzmann transport, 3 runs (10 atoms, 4 bands): from 3 s (40 irreducible k-points) to 4 s (85 irreducible k-points) on 4 vCPUs (AMD EPYC), summing to 10 s.", "Together these used 26 vCPU-minutes."]}}